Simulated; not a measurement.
{"formula": "Li3Sr2NbN4", "space_group": "Pnnm", "property": "surface energy and band edges", "of": {"face": "(0 0 1)", "termination": "2 Li (out of Li2SrN2), with SrN2 (out of Li2SrN2) at 0.17 Å and Li2Sr2Nb2N4 at 1.82 Å beneath it as cut"}, "method": {"name": "r²SCAN on a slab, with HSE06 for the band edges that are marked so", "program": "dft", "known_error": "In our tests on ten faces, ionisation energies were on average 0.4 eV off in HSE06 and 0.8 in r²SCAN, and up to 1.1 and 1.7 too low (MgO), and seven faces' affinities 0.3 and 0.4 eV off on average, and up to 0.9 and 1.2; the surface energy is untested."}, "notes": ["The band edges are the crystal's own, and leave out the face's states in the gap.", "The cut isn't flat, but goes round some atoms.", "The cut breaks 15.4 Sr–N (2.64 to 2.81 Å) and 10.3 Li–N (2.05 to 2.17 Å) bonds per nm², for the two new faces together.", "The slab is bare and stoichiometric. A learned potential (PET-OMat) chose its cut and starting positions, from which r²SCAN relaxed it, with its middle held. A reconstruction may have been missed.", "The remaining notes are on the crystal's structure and ground state.", "The gap in r²SCAN is typically 20 to 30% too narrow, by our tests."], "structure": {"cell": {"a": 8.688, "b": 8.96, "c": 6.982}, "sites": [["Li", "4g", 0.2036, 0.4208, 0], ["Li", "8h", 0.0198, 0.3658, 0.2397], ["Sr", "4e", 0, 0, 0.2602], ["Sr", "4g", 0.2403, 0.7518, 0], ["Nb", "4g", 0.2864, 0.1368, 0], ["N", "4g", 0.0743, 0.2211, 0], ["N", "4g", 0.4538, 0.2822, 0], ["N", "8h", 0.1975, 0.5189, 0.2649]], "relaxed_in": "r²SCAN", "starting_structure": "a calculated one from the Materials Project", "slab": {"atoms": 120, "thickness_A": 20.9, "surface_cell": {"a": 8.69, "b": 8.96, "gamma": 90.0}}}, "values": {"surface_energy_J_per_m2": 1.46, "ionisation_energy_eV": 2.96, "electron_affinity_eV": 0.42, "ionisation_energy_hse06_eV": 3.28, "electron_affinity_hse06_eV": 0.14, "gap_at_face_eV": 0.44, "filled_surface_states_above_valence_top_eV": 0.38, "empty_surface_states_below_conduction_bottom_eV": 1.72, "tensile_surface_stress_averaged_over_directions_N_per_m": 0.4, "outer_atoms_move_out_from_slab_middle_A": {"Li": -0.12}}, "ground_state": {"method": "r²SCAN", "program": "dft", "energy_above_hull_meV_per_atom": 0, "magnetic_order": "none"}, "notes_on_the_results": {"notes": ["Another cut of this face gives 1.32 J/m²."]}, "run_times": {"this_property": ["The learned potential PET-OMat, first guess at the structure, which DFT may not use (40 atoms): 9 s on 4 vCPUs (Intel Xeon).", "The learned potential PET-OMat, screening and relaxations of candidate slabs, 4 runs: from 2.4 min (at most 128 atoms, 1 face) to 14 min (at most 128 atoms, 12 faces) on 16 vCPUs (AMD EPYC), summing to 24 min.", "r²SCAN relaxation in a fixed cell, 8 runs (cell with vacuum): from 45 s (80 atoms, 4 k-points, 7 steps) to 3.4 min (120 atoms, 12 k-points, 8 steps) on 16 vCPUs (Intel Xeon), summing to 12 min.", "r²SCAN single point, 14 runs: from 21 s (80 atoms, 9 k-points, cell with vacuum) to 2.5 min (120 atoms, 20 k-points, cell with vacuum) on 16 vCPUs, summing to 14 min.", "r²SCAN single point, 2 runs (40 atoms): 51 s (36 k-points) and 53 s (30 k-points) on 4 vCPUs (Intel Xeon).", "r²SCAN single point with band energies, 4 runs (120 atoms, cell with vacuum): from 2.2 min (6 k-points, bands at 14 k-points) to 5.6 min (20 k-points, bands at 16 k-points) on 16 vCPUs (Intel Xeon), summing to 13 min.", "r²SCAN single point with band energies, 2 runs (40 atoms, bands at 1 k-point): 41 s (16 k-points) and 62 s (3×3×3 k-mesh) on 4 vCPUs (Intel Xeon).", "HSE06 single point with band energies (40 atoms, 16 k-points, bands at 2 k-points): 37 s on 32 vCPUs (AMD EPYC).", "HSE06 single point, 4 runs (80 atoms, cell with vacuum): from 2.5 min (4 k-points) to 3.8 min (6 k-points) on 16 vCPUs (Intel Xeon), summing to 12 min.", "Together these used 21 vCPU-hours.", "These runs were for 4 cuts of its faces together."]}}